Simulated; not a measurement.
{"series": "XPS lines: Cl on the dangling bonds in a stack of HfO₂ on Si(001)", "what_changes": "the site. The atom with the hole differs too, as each member says", "about": "These values are gathered from the members' own records, and the series may have further members that aren't given here. A pair of members is compared in the methods that have both. The methods disagree on it if two put it in opposite orders, each by more than any stated margin, and it's otherwise too close to tell if one is within that margin. Signs are counted likewise. A percentage is null where the mean size is within the margin. Agreement between methods doesn't show that they're right.", "quantities": [{"quantity": "the added atom's Cl 2p₃/₂ binding energy from the valence edge of Si, in eV, with the defect in charge 0", "methods_and_checks": ["XPS binding energies by ΔSCF in VASP 6.6.1, with plane waves to 420 eV and PAW potentials, in the screened hybrid HSE06, the meta-GGA r²SCAN and the GGA PBEsol, each self-consistent. A binding energy is the total energy with one core electron taken from one atom, less the ground state's, with the atoms held. The valence electrons relax about the hole. The hole is spherical and has no spin, and the other core electrons are frozen, so there are no multiplets, spin–orbit splittings, satellites or widths. The structures were relaxed beforehand in our DFT code's HSE06. The runs have the one k-point (¼, ¼, ¼). The electron leaves the cell, and the hole's periodic images are removed by this study's own solution of Komsa and Pasquarello's model, with the layers' calculated optical permittivities. That leaves a lone hole at its nearest interface, with the thick layer on each side going on for ever, and with any layer of under 8.5 Å between them as it is. No layer has free carriers. The defect has the lowest form that a search found near its site, from starts that were built by rule or proposed by learned potentials. It's named as it was built, and its bonds show what it became. Only a few of the added and near atoms have a hole. Most near ones were picked for a bond to an added atom or for the largest change of their potential in our DFT code, so they aren't typical. Each charge has the spin that a search for lower electronic states found in our DFT code, and keeps it with the hole. Of the charges that stayed at the defect, those given are up to three that HSE06 has lowest as the Fermi level crosses the gap of Si, with the one at its top, and the neutral one of a bare O vacancy. None under −4 was tried, and those over +4 only for some impurities and added protons. The defect's own images are removed by that model too, with static permittivities, and its cell is lined up with the clean stack at the far atoms. Each binding energy is calculated as a difference from the same line in a gas, and put on an absolute scale by the measured Cl 2p₃/₂ at 207.22 eV in HCl (as given in Jolly, Lawrence Berkeley Laboratory report LBL-2565, 1974, on an old scale that is probably about 0.2 eV low). A shift uses no measured value. The valence edge of Si is its bulk's, at the layer's middle in the clean stack, in each functional's own bands, and a crystal's includes spin–orbit coupling. Its distance from this cell's last filled level is our DFT code's, with r²SCAN's for PBEsol. A measurement from the Fermi level is higher by that level's height over the edge. Against measurements, this study's HSE06 values (r²SCAN's at metals) were off on average by 0.32 eV (28.4%) in 55 shifts of atoms at interfaces or defects (with the right sign in 50 of the 51 of 0.3 eV or more), 0.33 eV (12.1%) in 16 shifts between layers (with the right sign in 16 of the 16 of 0.3 eV or more) and 0.42 eV (42% of a typical shift of 1 eV) in 38 lines counted from another element's or from a metal's Fermi level. Our marks are 25% with nine right signs in ten for each of the first two groups, and 0.5 eV for the third. By those, the first misses. Without GeO₂'s values, whose miss led us to change Ge's PAW file, the first group was 0.29 eV (26.6%) off, and the first misses. 49 more measured values have no calculated one. A measured peak's assignment to a bonding is itself often inferred, and some were measured on another shell, as Ga's and Ge's 3d. As a test of the frozen core, HSE06's shifts between gas molecules were set against all-electron ΔSCF in PySCF: Cl 2p was, on average over 2 shifts, 0.04 eV (4%) too large. Each value is one atom's, in one small model, and atoms of one bonding differ by a few tenths of an eV in a glass. The core is frozen but for the hole."], "members": [{"member": "a dangling bond on Si, backed by three Si, with Cl (built at H111), 0.3 Å into the amorphous HfO₂ from interface 1: Cl238, added, with bonds to one Si", "HSE06": 198.34, "r²SCAN": 198.61, "PBEsol": 198.76}, {"member": "a dangling bond on Si, backed by three Si, with Cl (built at H124), at interface 2: Cl238, added, with bonds to one Hf and one Si", "HSE06": 199.09, "r²SCAN": 199.36, "PBEsol": 199.46}], "agreement": {"margin": 0.1, "all methods": {"on_each_member's_sign": {"agree": 2, "disagree": 0}, "on_each_pair's_order": {"agree": 1, "disagree": 0}}, "r²SCAN against HSE06": {"on_each_member's_sign": {"agree": 2, "disagree": 0}, "on_each_pair's_order": {"agree": 1, "disagree": 0}, "mean_difference": 0.27, "mean_absolute_difference_as_percent_of_the_mean_size": 0.1, "mean_absolute_difference_in_changes_between_members_as_percent_of_their_mean_size": 0.0}, "PBEsol against HSE06": {"on_each_member's_sign": {"agree": 2, "disagree": 0}, "on_each_pair's_order": {"agree": 1, "disagree": 0}, "mean_difference": 0.395, "mean_absolute_difference_as_percent_of_the_mean_size": 0.2, "mean_absolute_difference_in_changes_between_members_as_percent_of_their_mean_size": 6.7}}}, {"quantity": "the change that the defect makes in an atom's O 1s binding energy, in eV, with the defect in charge 0", "methods_and_checks": ["XPS binding energies by ΔSCF in VASP 6.6.1, with plane waves to 420 eV and PAW potentials, in the screened hybrid HSE06, the meta-GGA r²SCAN and the GGA PBEsol, each self-consistent. A binding energy is the total energy with one core electron taken from one atom, less the ground state's, with the atoms held. The valence electrons relax about the hole. The hole is spherical and has no spin, and the other core electrons are frozen, so there are no multiplets, spin–orbit splittings, satellites or widths. The structures were relaxed beforehand in our DFT code's HSE06. The runs have the one k-point (¼, ¼, ¼). The electron leaves the cell, and the hole's periodic images are removed by this study's own solution of Komsa and Pasquarello's model, with the layers' calculated optical permittivities. That leaves a lone hole at its nearest interface, with the thick layer on each side going on for ever, and with any layer of under 8.5 Å between them as it is. No layer has free carriers. The defect has the lowest form that a search found near its site, from starts that were built by rule or proposed by learned potentials. It's named as it was built, and its bonds show what it became. Only a few of the added and near atoms have a hole. Most near ones were picked for a bond to an added atom or for the largest change of their potential in our DFT code, so they aren't typical. Each charge has the spin that a search for lower electronic states found in our DFT code, and keeps it with the hole. Of the charges that stayed at the defect, those given are up to three that HSE06 has lowest as the Fermi level crosses the gap of Si, with the one at its top, and the neutral one of a bare O vacancy. None under −4 was tried, and those over +4 only for some impurities and added protons. The defect's own images are removed by that model too, with static permittivities, and its cell is lined up with the clean stack at the far atoms. Each binding energy is calculated as a difference from the same line in a gas, and put on an absolute scale by the measured O 1s at 539.9 eV in H₂O (as given in Huang, J. Chem. Theory Comput., 20, 7990, 2024). A shift uses no measured value. The valence edge of Si is its bulk's, at the layer's middle in the clean stack, in each functional's own bands, and a crystal's includes spin–orbit coupling. Its distance from this cell's last filled level is our DFT code's, with r²SCAN's for PBEsol. A measurement from the Fermi level is higher by that level's height over the edge. Against measurements, this study's HSE06 values (r²SCAN's at metals) were off on average by 0.32 eV (28.4%) in 55 shifts of atoms at interfaces or defects (with the right sign in 50 of the 51 of 0.3 eV or more), 0.33 eV (12.1%) in 16 shifts between layers (with the right sign in 16 of the 16 of 0.3 eV or more) and 0.42 eV (42% of a typical shift of 1 eV) in 38 lines counted from another element's or from a metal's Fermi level. Our marks are 25% with nine right signs in ten for each of the first two groups, and 0.5 eV for the third. By those, the first misses. Without GeO₂'s values, whose miss led us to change Ge's PAW file, the first group was 0.29 eV (26.6%) off, and the first misses. 49 more measured values have no calculated one. A measured peak's assignment to a bonding is itself often inferred, and some were measured on another shell, as Ga's and Ge's 3d. Of the shifts in the first two groups, O's 12 were 0.50 eV (32.1%) off. As a test of the frozen core, HSE06's shifts between gas molecules were set against all-electron ΔSCF in PySCF: O 1s was, on average over 15 shifts, 0.02 eV (1%) off. Each value is one atom's, in one small model, and atoms of one bonding differ by a few tenths of an eV in a glass. The core is frozen but for the hole."], "members": [{"member": "a dangling bond on Si, backed by three Si, with Cl (built at H111), 0.3 Å into the amorphous HfO₂ from interface 1: O192, 3.2 Å from the defect's centre, with bonds to three Hf", "HSE06": -0.08, "r²SCAN": -0.08, "PBEsol": -0.08}, {"member": "a dangling bond on Si, backed by three Si, with Cl (built at H124), at interface 2: O123, 3.6 Å from the defect's centre, with bonds to one Hf and one Si", "HSE06": -0.43, "r²SCAN": -0.39, "PBEsol": -0.37}], "agreement": {"margin": 0.1, "all methods": {"on_each_member's_sign": {"agree": 1, "disagree": 0, "too_close_to_tell": 1}, "on_each_pair's_order": {"agree": 1, "disagree": 0}}, "r²SCAN against HSE06": {"on_each_member's_sign": {"agree": 1, "disagree": 0, "too_close_to_tell": 1}, "on_each_pair's_order": {"agree": 1, "disagree": 0}, "mean_difference": 0.02, "mean_absolute_difference_as_percent_of_the_mean_size": 7.8, "mean_absolute_difference_in_changes_between_members_as_percent_of_their_mean_size": 11.4}, "PBEsol against HSE06": {"on_each_member's_sign": {"agree": 1, "disagree": 0, "too_close_to_tell": 1}, "on_each_pair's_order": {"agree": 1, "disagree": 0}, "mean_difference": 0.03, "mean_absolute_difference_as_percent_of_the_mean_size": 11.8, "mean_absolute_difference_in_changes_between_members_as_percent_of_their_mean_size": 17.1}}}, {"quantity": "the change that the defect makes in an atom's Si 2p binding energy, in eV, with the defect in charge 0", "methods_and_checks": ["XPS binding energies by ΔSCF in VASP 6.6.1, with plane waves to 420 eV and PAW potentials, in the screened hybrid HSE06, the meta-GGA r²SCAN and the GGA PBEsol, each self-consistent. A binding energy is the total energy with one core electron taken from one atom, less the ground state's, with the atoms held. The valence electrons relax about the hole. The hole is spherical and has no spin, and the other core electrons are frozen, so there are no multiplets, spin–orbit splittings, satellites or widths. The structures were relaxed beforehand in our DFT code's HSE06. The runs have the one k-point (¼, ¼, ¼). The electron leaves the cell, and the hole's periodic images are removed by this study's own solution of Komsa and Pasquarello's model, with the layers' calculated optical permittivities. That leaves a lone hole at its nearest interface, with the thick layer on each side going on for ever, and with any layer of under 8.5 Å between them as it is. No layer has free carriers. The defect has the lowest form that a search found near its site, from starts that were built by rule or proposed by learned potentials. It's named as it was built, and its bonds show what it became. Only a few of the added and near atoms have a hole. Most near ones were picked for a bond to an added atom or for the largest change of their potential in our DFT code, so they aren't typical. Each charge has the spin that a search for lower electronic states found in our DFT code, and keeps it with the hole. Of the charges that stayed at the defect, those given are up to three that HSE06 has lowest as the Fermi level crosses the gap of Si, with the one at its top, and the neutral one of a bare O vacancy. None under −4 was tried, and those over +4 only for some impurities and added protons. The defect's own images are removed by that model too, with static permittivities, and its cell is lined up with the clean stack at the far atoms. Each binding energy is calculated as a difference from the same line in a gas, and put on an absolute scale by the measured Si 2p at 107.3 eV in SiH₄ (as given in Ozaki, arXiv:1607.05544, 2016). A shift uses no measured value. The valence edge of Si is its bulk's, at the layer's middle in the clean stack, in each functional's own bands, and a crystal's includes spin–orbit coupling. Its distance from this cell's last filled level is our DFT code's, with r²SCAN's for PBEsol. A measurement from the Fermi level is higher by that level's height over the edge. Against measurements, this study's HSE06 values (r²SCAN's at metals) were off on average by 0.32 eV (28.4%) in 55 shifts of atoms at interfaces or defects (with the right sign in 50 of the 51 of 0.3 eV or more), 0.33 eV (12.1%) in 16 shifts between layers (with the right sign in 16 of the 16 of 0.3 eV or more) and 0.42 eV (42% of a typical shift of 1 eV) in 38 lines counted from another element's or from a metal's Fermi level. Our marks are 25% with nine right signs in ten for each of the first two groups, and 0.5 eV for the third. By those, the first misses. Without GeO₂'s values, whose miss led us to change Ge's PAW file, the first group was 0.29 eV (26.6%) off, and the first misses. 49 more measured values have no calculated one. A measured peak's assignment to a bonding is itself often inferred, and some were measured on another shell, as Ga's and Ge's 3d. Of the shifts in the first two groups, Si's 36 were 0.20 eV (10.8%) off. As a test of the frozen core, HSE06's shifts between gas molecules were set against all-electron ΔSCF in PySCF: Si 2p was, on average over 5 shifts, 0.26 eV (12%) too large. Each value is one atom's, in one small model, and atoms of one bonding differ by a few tenths of an eV in a glass. The core is frozen but for the hole."], "members": [{"member": "a dangling bond on Si, backed by three Si, with Cl (built at H111), 0.3 Å into the amorphous HfO₂ from interface 1: Si100, bonded to the added Cl, with bonds to three Si and one Cl", "HSE06": 0.82, "r²SCAN": 0.79, "PBEsol": 0.74}, {"member": "a dangling bond on Si, backed by three Si, with Cl (built at H124), at interface 2: Si6, bonded to the added Cl, with bonds to three Si and one Cl", "HSE06": 0.45, "r²SCAN": 0.44, "PBEsol": 0.41}], "agreement": {"margin": 0.1, "all methods": {"on_each_member's_sign": {"agree": 2, "disagree": 0}, "on_each_pair's_order": {"agree": 1, "disagree": 0}}, "r²SCAN against HSE06": {"on_each_member's_sign": {"agree": 2, "disagree": 0}, "on_each_pair's_order": {"agree": 1, "disagree": 0}, "mean_difference": -0.02, "mean_absolute_difference_as_percent_of_the_mean_size": 3.1, "mean_absolute_difference_in_changes_between_members_as_percent_of_their_mean_size": 5.4}, "PBEsol against HSE06": {"on_each_member's_sign": {"agree": 2, "disagree": 0}, "on_each_pair's_order": {"agree": 1, "disagree": 0}, "mean_difference": -0.06, "mean_absolute_difference_as_percent_of_the_mean_size": 9.4, "mean_absolute_difference_in_changes_between_members_as_percent_of_their_mean_size": 10.8}}}]}